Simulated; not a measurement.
{"formula": "Sr2PtGe3", "space_group": "Fmmm", "property": "core-level shift in X-ray photoemission", "of": {"line": "Pt 4f", "reference": "platinum, in space group 225"}, "method": {"name": "r²SCAN without spin–orbit coupling, with a core electron lifted to the Fermi level on one atom in a supercell of 48 atoms, and the valence electrons relaxed (ΔSCF). Our own script subtracts the reference crystal's result", "program": "VASP 6.6.1", "known_error": "In our tests on 43 lines of metals it missed the measured shifts by 0.3 eV on average, and Pd's and Pt's in intermetallics were about 0.6 too high."}, "notes": ["A positive shift is a higher binding energy than the reference's. The initial-state part is from the level's depth in the ground state, and the screening part is positive where the hole is screened less well than in the reference. Satellites, vibrations and surfaces are left out.", "The level's depth is from the crystal's own cell, and the screening part from two runs of the supercell with the same settings, with the hole and without. There the hole's atom is a species of its own, and the others may have softer PAW files.", "The reference was calculated at its measured structure."], "structure": {"cell": {"a": 8.559, "b": 9.272, "c": 14.833}, "sites": [["Sr", "8f", 0.25, 0.25, 0.25], ["Sr", "8h", 0, 0.2458, 0], ["Pt", "8i", 0, 0, 0.167], ["Ge", "8i", 0, 0, 0.3313], ["Ge", "16n", 0.2474, 0, 0.0846]], "relaxed_in": "r²SCAN", "starting_structure": "a calculated one from the Alexandria database"}, "values": {"binding_energy_from_the_fermi_level_eV": 71.53, "binding_energy_shift_eV": 0.46, "initial_state_part_eV": -0.28, "screening_part_eV": 0.73, "counted_from": "the Fermi level", "reference_counted_from": "the Fermi level"}, "ground_state": {"method": "r²SCAN", "program": "our DFT code", "energy_above_hull_meV_per_atom": 0, "magnetic_order": "none"}, "run_times": {"this_property": ["VASP, r²SCAN ground state with its core levels, 2 runs: 17 s (1 atom, 24×24×24 k-mesh) and 4.5 min (12 atoms, 288 k-points) on 16 vCPUs (AMD EPYC).", "VASP, r²SCAN ΔSCF core-level binding energy from a ground state and a core-hole run, 2 runs: 4.8 min (27 atoms, 4×4×4 k-mesh) and 6.8 min (48 atoms, 24 k-points) on 16 vCPUs.", "Together these used 4.4 vCPU-hours.", "Its runs, timed or not, include those on its reference."]}}